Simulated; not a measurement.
{"formula": "C16H28N10NiO10", "space_group": "P-1", "property": "Bader charges", "method": {"name": "r²SCAN+rVV10, with Bader's analysis of the density", "program": "our DFT code", "known_error": "In our tests on over 100 crystals, our DFT code's and VASP's mean charges of an element differed by 0.01 e in the median, and by about 0.3 e at most, in perchlorates, where our DFT code's match a calculation with all the electrons."}, "notes": ["Sites are numbered by element in the order of the structure's list, and are given only where an element's atoms differ by 0.05 e or more.", "A Bader charge is not an oxidation state: in a salt it's usually smaller, and in an alloy it also counts how the atoms share the space.", "Our own script averages the atoms' charges, and gives any maximum of the density on a bond between two like atoms of a non-metal or metalloid to those atoms.", "The remaining notes are on the crystal's structure and ground state.", "Without a U, the gap in r²SCAN+rVV10 of a compound with moments on an open d shell can be several times too narrow.", "r²SCAN+rVV10 can choose the wrong magnetic order, or give one to a crystal that really has none."], "caution": "The crystal's structure or ground state is in some doubt; see the notes after the results.", "values": {"mean_charges_e": {"Ni": 1.36, "C": 0.65, "O": -1.27, "N": -0.86, "H": 0.34}, "charges_of_unlike_sites_e": {"C1": 1.04, "C2": 0.36, "C3": 0.44, "C4": 0.49, "C5": 0.34, "C6": 0.42, "C7": 1.77, "C8": 0.34, "N1": -1.29, "N2": -1.33, "N3": -0.69, "N4": -0.1, "N5": -0.86, "H1": 0.14, "H2": 0.1, "H3": 0.66, "H4": 0.62, "H5": 0.63, "H6": 0.62, "H7": 0.12, "H8": 0.12, "H9": 0.64, "H10": 0.63, "H11": 0.13, "H12": 0.12, "H13": 0.09, "H14": 0.16}, "mean_basin_volumes_Å3": {"Ni": 9.0, "C": 8.9, "O": 17.4, "N": 12.1, "H": 4.1}}, "structure": {"cell": {"a": 7.468, "b": 8.96, "c": 8.992, "alpha": 95.76, "beta": 106.85, "gamma": 95.74}, "sites": [["Ni", "1a", 0, 0, 0], ["C", "2i", 0.0701, 0.857, 0.3057], ["C", "2i", 0.139, 0.79, 0.5792], ["C", "2i", 0.2474, 0.0718, 0.3466], ["C", "2i", 0.2546, 0.6631, 0.5957], ["C", "2i", 0.2753, 0.0215, 0.489], ["C", "2i", 0.4, 0.6362, 0.7206], ["C", "2i", 0.4361, 0.3119, 0.8611], ["C", "2i", 0.4513, 0.6027, 0.2293], ["O", "2i", 0.014, 0.5447, 0.8226], ["O", "2i", 0.1148, 0.2241, 0.0615], ["O", "2i", 0.2425, 0.9566, 0.9452], ["O", "2i", 0.3101, 0.3746, 0.8994], ["O", "2i", 0.4784, 0.1837, 0.8914], ["N", "2i", 0.1188, 0.9684, 0.2327], ["N", "2i", 0.1619, 0.885, 0.4611], ["N", "2i", 0.2108, 0.5387, 0.4859], ["N", "2i", 0.3192, 0.4372, 0.536], ["N", "2i", 0.4351, 0.4962, 0.678], ["H", "2i", 0.0298, 0.243, 0.7478], ["H", "2i", -0.0101, 0.7435, 0.5464], ["H", "2i", 0.0467, 0.3019, 0.0991], ["H", "2i", 0.0539, 0.4875, 0.2893], ["H", "2i", 0.1843, 0.274, 0.9983], ["H", "2i", 0.1326, 0.5031, 0.8454], ["H", "2i", 0.1728, 0.862, 0.6915], ["H", "2i", 0.306, 0.1763, 0.3191], ["H", "2i", 0.3264, 0.9017, 0.0187], ["H", "2i", 0.3228, 0.0461, 0.9337], ["H", "2i", 0.3244, 0.5365, 0.147], ["H", "2i", 0.3631, 0.0678, 0.6058], ["H", "2i", 0.4088, 0.682, 0.3083], ["H", "2i", 0.475, 0.702, 0.8325]], "relaxed_in": "r²SCAN+rVV10", "starting_structure": "a measured one from the Crystallography Open Database"}, "ground_state": {"method": "r²SCAN+rVV10", "program": "our DFT code", "energy_above_hull_meV_per_atom": 188, "magnetic_order": "ferromagnetic", "kind_of_order_is_decided_in_this_method": false}, "notes_on_the_results": {"notes": ["The remaining notes are on the crystal's structure and ground state.", "Its volume ends 6% smaller than in the measured structure from which it began. The calculation leaves out thermal and zero-point expansion.", "The magnetic order is undecided, since the lowest states are too close to rank with confidence. The spins lie 7.5 Å or more apart and hardly couple, so they would be paramagnetic at all but the lowest temperatures."]}, "run_times": {"this_property": ["Our DFT code, r²SCAN+rVV10 single point with Bader charges (65 atoms, 90 k-points, spin-polarised): 83 s on 16 vCPUs (AMD EPYC)."]}}